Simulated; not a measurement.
{"formula": "Gd2Si2O7", "space_group": "C2/m", "property": "magnetic ground state among collinear orders", "method": {"name": "r²SCAN", "program": "dft", "known_error": "On compounds whose moments are Gd's in our tests, it told rightly whether a magnet has a net moment or is an antiferromagnet in 74 of 88, and gave a net moment to 14 of the 68 antiferromagnets. Its competing phases and elements may have used one too. Put on one zero, their energies agreed within 0.13 meV per atom in nine of ten, but about one magnetic run in fifty ended in another state."}, "notes": ["The moments are spins alone, and a site's is that within a sphere whose radius is about 0.4 of its atom's shortest bond.", "The gap in r²SCAN is typically 20 to 30% too narrow, by our tests."], "caution": "Some of these results are doubtful; see the notes after them.", "structure": {"cell": {"a": 6.979, "b": 9.116, "c": 4.748, "beta": 101.49}, "sites": [["Gd", "4g", 0, 0.3054, 0], ["Si", "4i", 0.2164, 0, 0.4146], ["O", "2c", 0, 0, 0.5], ["O", "4i", 0.3763, 0, 0.7136], ["O", "8j", 0.2358, 0.1469, 0.2257]], "relaxed_in": "r²SCAN", "starting_structure": "a calculated one from the Alexandria database"}, "values": {"magnetic_order": "antiferromagnetic", "kind_of_order_is_decided_in_this_method": true, "net_moment_μB_per_formula_unit": 0.0, "site_moments_μB": {"Gd": [6.86, -6.86]}, "list_of_orders": [{"order": "spins opposed in all of the Gd–Gd pairs at 3.55 Å, all at 3.63 Å and all at 4.75 Å", "energy_meV_per_magnetic_atom": -2.6}, {"order": "the ground state's order (spins opposed in all of the Gd–Gd pairs at 3.55 Å, all at 3.63 Å and none at 4.75 Å)", "energy_meV_per_magnetic_atom": -2.6}, {"order": "spins opposed in all of the Gd–Gd pairs at 3.55 Å, half at 3.63 Å and all at 4.75 Å", "energy_meV_per_magnetic_atom": -1.8}, {"order": "spins opposed in all of the Gd–Gd pairs at 3.55 Å, half at 3.63 Å and none at 4.75 Å", "energy_meV_per_magnetic_atom": -1.8}, {"order": "parallel spins", "energy_meV_per_magnetic_atom": 0}]}, "ground_state": {"method": "r²SCAN", "program": "dft", "energy_above_hull_meV_per_atom": 9}, "notes_on_the_results": {"notes": ["By their coarse meshes of k-points, the list's energies can be several meV off.", "The crystal lies 9 meV per atom above another structure of this formula, a measured one (COD 8103805) in space group P-1.", "Spins are opposed in all of the Gd–Gd pairs at 3.55 Å and in all at 3.63 Å. The spins form alternating (110) layers, 2.1 to 3.3 Å apart.", "This is the lowest state found from 12 collinear starts. The list's distances and energies, per Gd, are from rougher runs with fewer k-points, on the structure relaxed from parallel spins. With the full k-points, and relaxed only where that promised a gain, this state lies 2.6 meV per Gd below parallel spins. Relaxing this order promised next to no gain, so its structure is the one to which the parallel start relaxed. The list leaves out further states, from −1.7 up."]}}